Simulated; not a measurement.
{"formula": "GaSb", "space_group": "F-43m", "property": "relaxed structure and ground state", "method": {"name": "PBE+D3", "program": "dft", "in_general": "The crystal is relaxed with density functional theory in a plane-wave PAW code, using PBE+D3, with spin. That is PBE, a GGA functional, with the D3(BJ) correction for dispersion forces. DFT starts from a learned potential's guess (PET-MAD or PET-OMat) where that lies near the starting structure, and from the starting structure too where the guess goes far. A few collinear magnetic orders are tried wherever a moment survives, and the relaxation keeps the starting symmetry unless such an order lowers it. All this is at 0 K, for perfectly ordered crystals, without zero-point energy, spin–orbit coupling or a Hubbard U."}, "structure": {"cell": {"a": 6.129}, "sites": [["Ga", "4a", 0, 0, 0], ["Sb", "4c", 0.25, 0.25, 0.25]], "relaxed_in": "PBE+D3", "starting_structure": "a calculated one from the Materials Project", "before_relaxation": {"space_group": "F-43m", "cell": {"a": 6.137}, "sites": [["Ga", "4a", 0, 0, 0], ["Sb", "4c", 0.25, 0.25, 0.25]]}}, "values": {"volume_Å3_per_atom": 28.78, "density_g_per_cm3": 5.52, "formation_energy_eV_per_atom": -0.111, "band_gap_eV": 0.0, "magnetic_order": "none"}, "notes_on_the_results": {"notes": ["Relaxed GaSb: space group F-43m, 2 atoms in the primitive cell, 28.78 Å³ per atom, 5.52 g/cm³", "Neighbours: Ga has 4 Sb at 2.65 Å [tetrahedron]. Sb has 4 Ga at 2.65 Å [tetrahedron].", "Formation energy: −0.111 eV per atom, from α-Ga (space group Cmce) and rhombohedral Sb (space group R-3m).", "Magnetism: no moments survive from a start with parallel spins.", "Band gap (PBE+D3): none, or under 0.05 eV, as the valence and conduction bands touch or nearly do. The density of states at the Fermi level, averaged over about 0.1 eV, is under 0.02 per eV per atom."]}, "run_times": {"this_calculation": ["PBE+D3 single point, 3 runs (2 atoms): from 2 s (6×6×6 k-mesh, spin-polarised) to 3 s (1,024 k-points, spin-polarised, light settings) on 4 vCPUs (Intel Xeon), summing to 7 s.", "PBE+D3 relaxation, 2 runs (2 atoms): 7 s (15×15×15 k-mesh, 2 steps) and 12 s (12×12×12 k-mesh, 4 steps) on 4 vCPUs (Intel Xeon).", "PBE+D3 single point with band energies, 3 runs (2 atoms, 9×9×9 k-mesh): from 2 s (bands at 9 k-points) to 8 s (bands at 413 k-points) on 4 vCPUs (Intel Xeon), summing to 13 s.", "s-dftd3, D3 dispersion energies at several volumes (2 atoms): 1 s on 4 vCPUs (AMD EPYC).", "Together these used 2.7 vCPU-minutes."]}}